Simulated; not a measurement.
{"formula": "Sc6MoO12", "space_group": "R-3", "property": "lattice thermal conductivity", "of": {"temperature_K": 600}, "method": {"name": "the phonons' Boltzmann equation with three-phonon, four-phonon and isotope scattering, and wave-like tunnelling between branches, on forces from r²SCAN", "program": "The DFT code, phono3py 4.13 and FourPhonon 1.3, with our own scripts for the force constants", "known_error": "In our test of r²SCAN near 300 K on 7 crystals with such strongly damped phonons, it was typically a factor of 1.4 from the measured value, and mostly too low."}, "notes": ["The crystal is taken as perfectly ordered, and any mixing of its elements on one kind of site, as in a solid solution, would usually lower the conductivity, and greatly if their masses differ widely.", "The conductivity is a mean over directions, for the perfect lattice as it is at 0 K, whether or not that survives to this temperature.", "The force constants were fitted to the forces in 74 randomly displaced supercells, with Born charges found by perturbation theory with r²SCAN.", "The strongest bonds set the cubic forces' share, which says little of a loosely held atom.", "The carriers' medians are weighted by the heat that each mode carries, and that of the free path needn't be the product of the other two. These medians follow whichever modes still carry the heat, so more scattering can raise them.", "Branches are counted from the lowest at each wavevector.", "The phonons' mesh has 375 wavevectors, and a listed mode's share of the heat is that of all its equivalent wavevectors together. The modes nearest Γ also stand for the longer waves that the mesh misses, so their shares, and those of the lowest frequencies, depend on the mesh. The four-phonon rates are sampled at random, so the lifetime and share of a mode that is scattered mostly that way can be far off.", "Tunnelling between branches is in the conductivity, and is left out of the shares of the heat and of the medians.", "The grains' walls are taken to scatter every phonon. The values by axis within one grain have the bulk crystal's tunnelling.", "An element's sites are numbered in the order in which the structure lists them.", "Wavevectors q are in the reciprocal axes of the conventional cell. After ≡ comes the shortest equivalent one.", "The remaining notes are on the crystal's structure and ground state.", "The gap in r²SCAN is typically 20 to 30% too narrow, by our tests."], "caution": "Some of these results are doubtful; see the notes after them.", "structure": {"cell": {"a": 9.228, "c": 8.729}, "sites": [["Sc", "18f", 0.0336, 0.2504, 0.6391], ["Mo", "3a", 0, 0, 0], ["O", "18f", 0.0251, 0.185, 0.8798], ["O", "18f", 0.0245, 0.217, 0.3946]], "relaxed_in": "r²SCAN", "starting_structure": "a calculated one from the Alexandria database"}, "values": {"conductivity_W_per_m_K": 3.0, "conductivity_by_axis_W_per_m_K": {"a": 2.8, "b": 2.8, "c": 3.5}, "isotopically_pure_conductivity_W_per_m_K": 3.0, "conductivity_in_100_nm_grains_W_per_m_K": 2.7, "conductivity_by_axis_within_one_100_nm_grain_W_per_m_K": {"a": 2.5, "b": 2.5, "c": 3.1}, "frequency_below_which_heat_is_carried_in_100_nm_grains_cm-1": {"50%": 84, "90%": 318}, "percent_of_heat_by_the_lowest_three_branches_in_100_nm_grains": 69, "lattice_thermal_diffusivity_mm2_per_s": 0.88, "isochoric_heat_capacity_MJ_per_m3_K": 3.39, "heat_carriers": {"median_free_path_nm": 15, "median_speed_km_per_s": 4.1, "median_lifetime_ps": 2.4, "percent_of_heat_capacity_that_carries_half_the_heat": 0.34}, "frequency_below_which_heat_is_carried_cm-1": {"50%": 70, "90%": 282}, "percent_of_heat_by_frequency_cm-1": {"0 to 50": 26, "50 to 100": 45, "100 to 150": 9, "150 to 200": 4, "200 to 250": 4, "250 to 300": 3, "300 to 350": 2, "350 to 400": 2, "over 400": 5}, "percent_of_heat_by_branch": {"1": 23, "2": 32, "3": 20, "4": 2, "5": 2, "6": 1, "7 to 57": 20}, "modes_that_carry_the_most_heat": [{"branch": 2, "at": "q = (1/5, 0, 0)", "equivalent_wavevectors": 6, "frequency_cm-1": 41, "speed_km_per_s": 4.9, "lifetime_ps": 14, "percent_of_heat": 10.8}, {"branch": 3, "at": "q = (1/5, 0, 0)", "equivalent_wavevectors": 6, "frequency_cm-1": 65, "speed_km_per_s": 7.4, "lifetime_ps": 4.2, "percent_of_heat": 7.4}, {"branch": 3, "at": "q = (0, 1/5, 1/5)", "equivalent_wavevectors": 6, "frequency_cm-1": 95, "speed_km_per_s": 7.8, "lifetime_ps": 2.5, "percent_of_heat": 4.1}, {"branch": 1, "at": "q = (1/5, 0, 0)", "equivalent_wavevectors": 6, "frequency_cm-1": 31, "speed_km_per_s": 3.9, "lifetime_ps": 7.9, "percent_of_heat": 3.9}, {"branch": 2, "at": "q = (1/5, 0, 1/5)", "equivalent_wavevectors": 6, "frequency_cm-1": 53, "speed_km_per_s": 4.5, "lifetime_ps": 6.6, "percent_of_heat": 3.7}, {"branch": 1, "at": "q = (0, 0, 1/5)", "equivalent_wavevectors": 2, "frequency_cm-1": 35, "speed_km_per_s": 4.6, "lifetime_ps": 15, "percent_of_heat": 3.4}, {"branch": 2, "at": "q = (0, 0, 1/5)", "equivalent_wavevectors": 2, "frequency_cm-1": 35, "speed_km_per_s": 4.6, "lifetime_ps": 15, "percent_of_heat": 3.4}, {"branch": 3, "at": "q = (1/5, 0, 1/5)", "equivalent_wavevectors": 6, "frequency_cm-1": 88, "speed_km_per_s": 7.2, "lifetime_ps": 2.2, "percent_of_heat": 3.1}], "heat_capacity_weighted_anharmonic_linewidth_percent_of_frequency": 7.6, "cubic_forces_at_classical_thermal_displacements_percent_of_harmonic": 21, "four_phonon_percent_of_heat_carrying_phonons_scattering": 18, "tunnelling_percent_of_conductivity": 42}, "ground_state": {"method": "r²SCAN", "program": "dft", "energy_above_hull_meV_per_atom": 9, "magnetic_order": "none"}, "notes_on_the_results": {"notes": ["The conductivity would be 14% higher without four-phonon scattering, and unchanged in the relaxation-time approximation.", "Our own correction for the longest sound waves, which phono3py's mesh samples poorly, gives 11% of the conductivity.", "Tunnelling isn't calculated again for the mean values without four-phonon scattering, with one isotope of each element and in grains, but is held at 1.3 W/(m K).", "By the fitted force constants, the lowest optical mode at Γ is 129 cm⁻¹, moving the atoms mostly perpendicular to c, with 51% of its kinetic energy on O (47% on O1) and 40% on Sc; and the lowest mode of the waves that double the cell, at q = (0, 1/2, 1) ≡ (1/2, 1/2, 0), is 69 cm⁻¹, moving the atoms mostly perpendicular to c, with 61% of its kinetic energy on Sc and 39% on O (24% on O1 and 15% on O2).", "At 600 K its phonons are strongly damped. Heat then also shifts their frequencies, which is left out, and can change the value by a third or more.", "A separate calculation of its harmonic spectrum, by frozen waves, found no imaginary mode at its own wavevectors."]}, "run_times": {"this_property": ["Drawing of randomly displaced supercells: 2 s on 4 vCPUs (AMD EPYC).", "r²SCAN single point, 66 runs: from 9 s (76 atoms, 4 k-points) to 27 s (95 atoms, 4 k-points) on 16 vCPUs (AMD EPYC), summing to 16 min.", "r²SCAN single point, 12 runs: from 15 s (57 atoms, 4 k-points) to 20 s (76 atoms, 2 k-points) on 4 vCPUs (AMD EPYC), summing to 3.4 min.", "r²SCAN DFPT permittivity and Born charges with their ground state (19 atoms, 81 k-points, further k-points of its own for the field's response): 10 s on 16 vCPUs (AMD EPYC).", "phono3py and FourPhonon, phonon Boltzmann transport with three-phonon scattering and randomly sampled four-phonon processes, after a fit of force constants to given forces (19 atoms, 375 three-phonon q-points): 3.4 min on 16 vCPUs (Intel Xeon).", "Together these used 5.4 vCPU-hours."]}}